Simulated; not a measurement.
{"formula": "Cs2Rb2OI2", "space_group": "I4/mmm", "property": "Bader charges", "method": {"name": "r²SCAN+rVV10, with Bader's analysis of the density", "program": "our DFT code", "known_error": "In our tests on over 100 crystals, our DFT code's and VASP's mean charges of an element differed by 0.01 e in the median, and by about 0.3 e at most, in perchlorates, where our DFT code's match a calculation with all the electrons."}, "notes": ["A Bader charge is not an oxidation state: in a salt it's usually smaller, and in an alloy it also counts how the atoms share the space.", "Our own script averages the atoms' charges, and gives any maximum of the density on a bond between two like atoms of a non-metal or metalloid to those atoms.", "The values leave out spin–orbit coupling.", "The remaining notes are on the crystal's structure and ground state.", "The gap in r²SCAN+rVV10 is typically 20 to 30% too narrow, by our tests."], "structure": {"cell": {"a": 5.605, "c": 18.607}, "sites": [["Cs", "4e", 0, 0, 0.1482], ["Rb", "4c", 0, 0.5, 0], ["O", "2a", 0, 0, 0], ["I", "4e", 0, 0, 0.3633]], "relaxed_in": "r²SCAN+rVV10", "starting_structure": "a calculated one from the Open Quantum Materials Database"}, "values": {"mean_charges_e": {"Cs": 0.77, "Rb": 0.79, "O": -1.49, "I": -0.81}, "mean_basin_volumes_Å3": {"Cs": 41.2, "Rb": 27.7, "O": 20.2, "I": 60.0}}, "ground_state": {"method": "r²SCAN+rVV10", "program": "our DFT code", "energy_above_hull_meV_per_atom": 0, "magnetic_order": "none"}, "notes_on_the_results": {"notes": ["The basins leave out 5% of the cell, where the density is under 0.001 electrons per bohr³."]}, "run_times": {"this_property": ["Our DFT code, r²SCAN+rVV10 single point with Bader charges (7 atoms, 147 k-points): 31 s on 4 vCPUs (Intel Xeon)."]}}